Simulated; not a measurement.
{"formula": "LaYMn2Si2C", "space_group": "Cm", "property": "electric field gradients and quadrupole couplings", "method": {"name": "r²SCAN", "program": "dft", "known_error": "In our tests on 74 crystals, none a known magnet or with a U, 83 quadrupole couplings lay typically 10% from the measured ones, but small ones can be far off, and in four salts with nearly degenerate d orbitals Fe's Mössbauer splittings were mostly 1.6 to 3 times too large."}, "notes": ["The gradients are for atoms at rest. Vzz is the tensor's principal value of largest size. A coupling is the size of eQVzz/h, for the isotope's tabulated quadrupole moment Q (Stone, IAEA, INDC(NDS)-0833, 2021). A site's number counts its element's sites in the structure's order.", "The gradients are those of the magnetic state, whose order, uneven filling of the orbitals or slight distortion can give a site a gradient or an asymmetry that the structure's symmetry forbids. Where it makes a site's atoms differ, the largest is given. An NQR line leaves out the hyperfine field of that order, which would split it.", "The remaining notes are on the crystal's structure and ground state.", "r²SCAN can give a metal moments that are too large, or that the real one lacks, and can choose the wrong order."], "caution": "Some of these results are doubtful; see the notes after them.", "values": {"sites": {"La": {"Vzz_1e21_V_per_m2": -5.19, "asymmetry": 0.94, "isotope": "139La", "quadrupole_coupling_size_MHz": 25.9, "highest_NQR_line_MHz": 5.01}, "Y": {"Vzz_1e21_V_per_m2": -3.88, "asymmetry": 0.64}, "Mn1": {"Vzz_1e21_V_per_m2": -4.58, "asymmetry": 0.34, "Vzz_axis": "towards a neighbouring C", "isotope": "55Mn", "quadrupole_coupling_size_MHz": 36.6, "highest_NQR_line_MHz": 10.7}, "Mn2": {"Vzz_1e21_V_per_m2": -4.66, "asymmetry": 0.26, "Vzz_axis": "towards a neighbouring C", "isotope": "55Mn", "quadrupole_coupling_size_MHz": 37.1, "highest_NQR_line_MHz": 11.0}, "Si1": {"Vzz_1e21_V_per_m2": 3.87, "asymmetry": 0.27}, "Si2": {"Vzz_1e21_V_per_m2": 3.49, "asymmetry": 0.15}, "C": {"Vzz_1e21_V_per_m2": -2.03, "asymmetry": 0.48}}}, "structure": {"cell": {"a": 11.115, "b": 4.036, "c": 7.163, "beta": 129.49}, "sites": [["La", "2a", 0, 0, 0], ["Y", "2a", 0.1315, 0, 0.5821], ["Mn", "2a", 0.3676, 0, 0.2101], ["Mn", "2a", 0.7712, 0, 0.381], ["Si", "2a", 0.4243, 0, 0.6033], ["Si", "2a", 0.7092, 0, -0.0236], ["C", "2a", 0.5742, 0, 0.3118]], "relaxed_in": "r²SCAN", "starting_structure": "a calculated one from the Open Quantum Materials Database"}, "ground_state": {"method": "r²SCAN", "program": "dft", "energy_above_hull_meV_per_atom": 25, "magnetic_order": "ferrimagnetic"}, "notes_on_the_results": {"notes": ["By Löwdin's projections, Mn1's d orbitals hold 5.65 electrons, and dxy + dx²−y² − (dxz + dyz)/2 − dz² is +0.03, with z along the axis of Vzz; Mn2's d orbitals hold 5.65 electrons, and dxy + dx²−y² − (dxz + dyz)/2 − dz² is +0.01, with z along the axis of Vzz. These counts move charge from anions to cations, so they compare only between sites with like neighbours, and to about 0.03 electron. A positive imbalance makes Vzz more positive, but uneven p orbitals, which aren't counted, often outweigh it.", "At La, Y, Si1, Si2 and C, a coarser mesh of k-points may change the gradient by up to a quarter, or by 0.04 × 10²¹ V/m² where it is small.", "Where the asymmetry is near 1, Vzz's sign and axis say little.", "The remaining notes are on the crystal's structure and ground state.", "Its opposed Mn moments are equal, as in an antiferromagnet, and it counts as ferrimagnetic only because no symmetry relates their sites."]}, "run_times": {"this_property": ["r²SCAN single point with electric field gradients, 2 runs (7 atoms, spin-polarised): 2.2 min (1,728 k-points) and 3.4 min (3,200 k-points) on 16 vCPUs (AMD EPYC).", "r²SCAN single point (7 atoms, 720 k-points, spin-polarised): 90 s on 16 vCPUs (AMD EPYC).", "Together these used 1.9 vCPU-hours."]}}